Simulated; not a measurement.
{"formula": "Ba8AgO2", "space_group": "C2/c", "property": "magnetic ground state among collinear orders", "method": {"name": "r²SCAN+rVV10", "program": "dft", "known_error": "On metals with no moment on V to Ni or in an f shell in our tests, it told rightly whether a magnet has a net moment or is an antiferromagnet in 4 of 7, gave moments to 7 of 18 that have no magnetic order, and made weak magnets' moments several times too large. Its competing phases and elements may have used any of our builds. Put on one zero, their energies agreed within 0.13 meV per atom in nine of ten, but about one magnetic run in fifty ended in another state."}, "notes": ["The moments are spins alone, and a site's is that within a sphere whose radius is about 0.4 of its atom's shortest bond.", "r²SCAN+rVV10 can give a metal moments that are too large, or that the real one lacks, and can choose the wrong order."], "caution": "Some of these results are doubtful; see the notes after them.", "structure": {"cell": {"a": 21.65, "b": 9.412, "c": 14.663, "beta": 131.44}, "sites": [["Ba", "8f", 0.0583, 0.239, 0.1654], ["Ba", "8f", 0.0944, 0.2564, 0.6992], ["Ba", "8f", 0.1515, 0.4766, 0.5231], ["Ba", "8f", 0.1651, 0.04, 0.5385], ["Ag", "4e", 0, 0.9721, 0.25], ["O", "8f", 0.0928, 0.2543, 0.5254]], "relaxed_in": "r²SCAN+rVV10", "starting_structure": "a calculated one from the Alexandria database"}, "values": {"magnetic_order": "ferromagnetic", "kind_of_order_is_decided_in_this_method": false, "net_moment_μB_per_formula_unit": 0.74, "magnetisation_T": 0.015, "site_moments_μB": {"Ag": -0.04}, "spin_polarisation_at_fermi_level_percent": -18, "list_of_orders": [{"order": "parallel spins", "energy_meV_per_magnetic_atom": 0}, {"order": "no moments", "energy_meV_per_magnetic_atom": 331}]}, "ground_state": {"method": "r²SCAN+rVV10", "program": "dft", "energy_above_hull_meV_per_atom": 27}, "notes_on_the_results": {"notes": ["A rougher run with slight opposed spins ended close enough in energy to parallel spins that those may not be the lowest, so the kind of order isn't decided.", "By their coarse meshes of k-points, the list's energies can be several meV off.", "The polarisation is averaged over about 0.1 eV, and is negative since it favours the minority spin.", "This is the lowest state found from six collinear starts. The list's distances and energies, per Ag, are from rougher runs with fewer k-points, on the structure relaxed from parallel spins. With the two compared states relaxed and with the full k-points, the best other state lies 312 meV per Ag higher. Most of the moment lies outside the spheres of the atoms that count as magnetic, so these energies aren't couplings between those atoms' spins. One rougher run, whose opposed spins are slight within the atomic spheres, ended 40 meV per Ag above parallel spins, and isn't counted among the other states. So parallel spins may lead by less or not at all."]}}